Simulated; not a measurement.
{"formula": "MgNH", "space_group": "P6/m", "property": "point defect", "of": {"defect": "O on N's site", "site": ["N", "6j", 0.1376, 0.632, 0]}, "method": {"name": "DD-RSH-CAM supercell at one k-point, with the atoms held where r²SCAN left them after a search in PBEsol, and corrected for its size", "program": "VASP 6.6.1, with our DFT code for the band gap and the permittivities, and pydefect 0.10.1 for the correction", "known_error": "Seventeen donors' levels were 0.19 eV from measured ones on average, but the six deeper than 0.1 eV were 0.4 off and the worst 1.7."}, "notes": ["Only the nearest neighbours are listed, so longer bonds may be left out.", "The remaining notes are on the crystal's structure and ground state.", "A real form can lie above another if it is made at high pressure or temperature. DFT can also misrank two forms, as r²SCAN puts rutile above anatase, and hcp Co above bcc.", "The gap in r²SCAN is typically 20 to 30% too narrow, by our tests."], "caution": "Some of these results are doubtful; see the notes after them.", "values": {"host_band_gap_eV": 5.26, "stable_charges": [1, -1], "transition_levels": [{"charges": "+1/-1", "above_valence_band_eV": 4.23, "below_conduction_band_eV": 1.03}]}, "structure": {"cell": {"a": 11.551, "c": 3.683}, "sites": [["Mg", "6j", 0.0709, 0.4269, 0], ["Mg", "6k", 0.1342, 0.7181, 0.5], ["N", "6j", 0.1376, 0.632, 0], ["N", "6k", 0.0756, 0.3459, 0.5], ["H", "6j", 0.2377, 0.6649, 0], ["H", "6k", 0.0571, 0.2493, 0.5]], "relaxed_in": "r²SCAN", "starting_structure": "a measured one from the Crystallography Open Database"}, "ground_state": {"method": "r²SCAN", "program": "our DFT code", "energy_above_hull_meV_per_atom": 6, "magnetic_order": "none"}, "notes_on_the_results": {"notes": ["Charges from +1 to −1 were calculated, in a supercell of 108 atoms whose images lie 11.0 Å apart. There, at one mean-value k-point, away from Γ, VASP relaxed 13 defect structures with PBEsol, and then, with r²SCAN, the best at each charge that the defect held. A relaxation stops, often at its first step in the second functional, once it is predicted to gain under 4 meV more in the first or 8 meV in the second, and that gain is counted. One that runs out of steps may have up to 50 meV left. The size correction (after Kumagai and Oba) uses a static permittivity of 5.3 to 7.4 by axis. Of two sites it is on the one that is lowest at a charge of +1, by 0.25 eV in PBEsol. Its other charges were started only there, and on another site its levels may differ.", "VASP then ran DD-RSH-CAM on three of the defect's structures and on the perfect cell, with the atoms held. Those are the states that were stable in r²SCAN or might become so, and the hybrid hasn't tested any other charge. The valence-band top is the perfect cell's highest level, moved by r²SCAN's step from its k-point to the true top, and the gap of 5.3 eV is DD-RSH-CAM's by our DFT code. DD-RSH-CAM's share of exact exchange falls from 100% at short range to 33% at long range, which is the inverse of the crystal's electronic permittivity, and is half way between at 0.4 Å.", "As the Fermi level rises through the gap, the defect's charge goes from +1 to −1. (+1/−1) lies 4.23 eV above the valence-band top and 1.03 eV below the conduction-band bottom. It takes more than one electron at once (negative U), and there the charge 0 lies 0.91 eV higher by a hydrogen-like estimate.", "Counting from the valence-band top, the study from r²SCAN's energies, in HSE06's gap of 3.5 eV, has (+1/−1) at 2.85 eV. That puts (+1/−1) 0.66 eV below HSE06's conduction-band bottom.", "At a charge of +1, it has 4 Mg at 1.99 to 2.08 Å, where N had 1 H at 1.02 Å and 4 Mg at 2.09 to 2.15 Å (of which 1 H is now 4.36 Å away), and one H atom has moved 3.9 Å away from the defect's site. At a charge of −1, it has 4 Mg at 1.96 to 2.02 Å, where N had 1 H at 1.02 Å and 4 Mg at 2.09 to 2.15 Å (of which 1 H is now 2.80 Å away), and one H atom has moved 2.0 Å away from the defect's site.", "At a charge of +1, DD-RSH-CAM leaves a force of 1.0 eV/Å, net of any in the perfect cell, on an atom, so that state might gain up to some tenths of an eV by relaxing.", "The remaining notes are on the crystal's structure and ground state.", "The crystal lies 6 meV per atom above another structure of this formula, one from our own calculations in space group Pnma."]}, "run_times": {"this_property": ["Our DFT code, r²SCAN DFPT permittivity and Born charges with their ground state (36 atoms, 72 k-points, further k-points of its own for the field's response): 27 s on 16 vCPUs (AMD EPYC).", "Our DFT code, RPA@r²SCAN dielectric matrix at one q-point with its ground state (36 atoms, 3 k-points, 1,775 empty bands, 150 eV screening cutoff): 80 s on 16 vCPUs (Intel Xeon).", "Our DFT code, DD-RSH-CAM single point (36 atoms, 24 k-points): 82 s on 16 vCPUs (Intel Xeon).", "Our DFT code, DD-RSH-CAM's screened stand-in single point with band energies (36 atoms, 24 k-points, bands at 4 k-points): 2.6 min on 16 vCPUs (Intel Xeon).", "Our DFT code, r²SCAN single point (36 atoms, 24 k-points): 11 s on 4 vCPUs (Intel Xeon).", "Our DFT code, HSE06 single point with band energies (36 atoms, 24 k-points, bands at 4 k-points): 2.4 min on 16 vCPUs (Intel Xeon).", "Our DFT code, r²SCAN single point with band energies (36 atoms, 72 k-points, bands at 4 k-points): 7 s on 16 vCPUs (AMD EPYC).", "Our DFT code, r²SCAN DFPT Γ-point phonons, permittivity and Born charges with their ground state (36 atoms, 72 k-points, further k-points of its own for the field's response): 1.7 min on 16 vCPUs (AMD EPYC).", "pydefect, finite-size charge corrections, 16 runs: 2 to 4 s each on 4 vCPUs (AMD EPYC), summing to 40 s.", "Its runs, timed or not, include those on the perfect crystal, and the semilocal search for the defect's structures."]}}